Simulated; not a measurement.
{"formula": "HfTi2Ni9", "space_group": "P4/mmm", "property": "electric field gradients and quadrupole couplings", "method": {"name": "r²SCAN", "program": "our DFT code", "known_error": "In our tests on 74 crystals, 83 quadrupole couplings of various elements lay typically 10% from the measured ones, and within 25% four times in five, though small ones can be far off."}, "notes": ["The gradients are for atoms at rest. Vzz is the tensor's principal value of largest size. A coupling is the size of eQVzz/h, for the isotope's tabulated quadrupole moment Q (Stone, IAEA, INDC(NDS)-0833, 2021). A site's number counts its element's sites in the structure's order.", "Spin–orbit coupling is left out, which can move the gradients at and beside Hf. In our tests it moved some heavy elements' by next to nothing, and Bi's in Bi₂Se₃ by over half.", "The gradient at Ni1, Ni2, Ni3 and Ni4 is less sure than the known error says. In our repeats of gradients over 0.3 × 10²¹ V/m² that passed our other checks, our DFT code's and VASP's sizes differed by over a quarter at 17 of 48 sites of Ni and 12 of 44 of Ir, against 4% of all others."], "caution": "Some of these results are doubtful; see the notes after them.", "structure": {"cell": {"a": 3.619, "c": 10.809}, "sites": [["Hf", "1a", 0, 0, 0], ["Ti", "2g", 0, 0, 0.3371], ["Ni", "1c", 0.5, 0.5, 0], ["Ni", "2e", 0, 0.5, 0.5], ["Ni", "2h", 0.5, 0.5, 0.3372], ["Ni", "4i", 0, 0.5, 0.1751]], "relaxed_in": "r²SCAN", "starting_structure": "a calculated one from the Alexandria database"}, "values": {"sites": {"Hf": {"Vzz_1e21_V_per_m2": -0.48, "asymmetry": 0.0, "isotope": "177Hf", "quadrupole_coupling_size_MHz": 38.9, "highest_NQR_line_MHz": 8.34}, "Ti": {"Vzz_1e21_V_per_m2": -0.07, "asymmetry": 0.0, "Vzz_axis": "along c", "isotope": "49Ti", "quadrupole_coupling_size_MHz": 0.438, "highest_NQR_line_MHz": 0.094}, "Ni1": {"Vzz_1e21_V_per_m2": -3.98, "asymmetry": 0.0, "isotope": "61Ni", "quadrupole_coupling_size_MHz": 15.6, "highest_NQR_line_MHz": 7.79}, "Ni2": {"Vzz_1e21_V_per_m2": -3.33, "asymmetry": 0.29, "isotope": "61Ni", "quadrupole_coupling_size_MHz": 13.0, "highest_NQR_line_MHz": 6.61}, "Ni3": {"Vzz_1e21_V_per_m2": -3.19, "asymmetry": 0.0, "isotope": "61Ni", "quadrupole_coupling_size_MHz": 12.5, "highest_NQR_line_MHz": 6.24}, "Ni4": {"Vzz_1e21_V_per_m2": -3.4, "asymmetry": 0.09, "isotope": "61Ni", "quadrupole_coupling_size_MHz": 13.3, "highest_NQR_line_MHz": 6.66}}}, "ground_state": {"method": "r²SCAN", "program": "our DFT code", "energy_above_hull_meV_per_atom": 27, "magnetic_order": "none"}, "notes_on_the_results": {"notes": ["At Ti, a coarser mesh of k-points changes the gradient by 21%.", "At Hf, Ni1, Ni2, Ni3 and Ni4, a coarser mesh of k-points may change the gradient by up to a quarter, or by 0.04 × 10²¹ V/m² where it is small.", "The remaining notes are on the crystal's structure and ground state.", "Another structure of this formula, one built by analogy in space group R-3m, lies 9 meV per atom below the crystal."]}, "run_times": {"this_property": ["Our DFT code, r²SCAN single point with electric field gradients (12 atoms, 1,296 k-points): 16 s on 16 vCPUs (AMD EPYC).", "Our DFT code, r²SCAN single point with electric field gradients (12 atoms, 588 k-points): 41 s on 4 vCPUs (AMD EPYC).", "Together these used 7.0 vCPU-minutes."]}}